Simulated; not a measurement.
{"property": "binding of a point defect to a dislocation", "host": "Si", "host_structure": "diamond-cubic", "dislocation": "30° Shockley partial", "burgers_vector": "1/6⟨112⟩, 2.22 Å long", "line": "⟨110⟩", "glide_plane": "{111}", "form": "glide set, with its core atoms paired along the line", "defect": "Mo in place of Si", "series": ["Substitutes for Si, and its vacancy, at the 30° Shockley partial in Si, by defect", "Mo in place of Si at the dislocations of Si, by dislocation", "Substitutional Mo at the 30° Shockley partial in diamond-cubic elements, by host"], "definition": "The defect's energy in the perfect crystal less that at its best place found at the core, each over the same cell without it, so that a positive value means attraction. The defect is defined by the atoms added and removed, and may take any shape. The main value has the Fermi level at the middle of each method's own gap, and on each side the charge that HSE06 makes stable there, among those found. The cores' own bands keep their filling.", "cell": "A periodic cell of 576 atoms, 15.4 Å long along the line, has two straight dislocations of opposite sign, joined by a ribbon of intrinsic stacking fault. Each lies 18 Å from the nearest other, and the cell was strained to cancel its mean stress, except along the line. One dislocation takes the defect.", "method": "Plane-wave PAW DFT in our DFT code, at 0 K, with no vibrations or spin–orbit coupling. Every run has a cutoff of 330 eV (the middle of its fade, and below the program's default for many elements) and Gaussian smearing of 0.01 eV. r²SCAN relaxed the structures, at its own lattice. The values in HSE06 and a dielectric-dependent r²SCAN hybrid (8.5% exact exchange, which is 1/ε∞ in r²SCAN) are single points on those. Each supercell's energy follows our DFT code's search for lower electronic states, magnetic ones included. The reference is a perfect supercell of 576 atoms with the same length along the line. Forces are under 0.02 eV/Å, at the k-point (¼, ¼, ¼). Charged cells have Kumagai and Oba's correction, with r²SCAN's static permittivity (a mean of 11.7), and the two cells are aligned by the potential at the atoms farthest from the cores. A charge counts only where our own test finds its carriers bound to the defect, and not spread through the cell or along a core. A carrier that only a hybrid's own relaxation would trap is missed.", "search": "At the core the learned potential PET-MAD made 79 relaxations, from unlike sites and from random leaps. At each charge of the main search another learned potential relaxed 59 starts. DFT relaxed 16 structures: the lowest of those and some sites picked for their strain or bonding, and at other charges its own lowest and some with a bond opened. The perfect crystal was searched likewise, with 10 in DFT.", "known_errors": "This kind of calculation missed its small check against measurements. In Si, r²SCAN binds neutral O 44% and neutral B 90% more strongly than measured, and neutral Au 53% more weakly, though measurements average over sites. A weaker check of sites, mostly against images of nitride alloys, passed with 9 of 10: in eight cases in GaN, AlN and diamond (four from one experiment) r²SCAN puts the solute on the observed side of the core, as its size alone would, and in GaN it picks the dislocation that gathers more Al, but not the one that gathers more Mg. Binding energies in other hosts, and the charge levels, are unchecked. In 15 repeats, a cell with 1.8 times the atoms changed r²SCAN's binding by 0.025 eV (3%) on average, and by up to 0.08 eV (20%) for a charged dopant in GaAs. In 5, a longer line changed it by 0.016 eV (1%) on average. In 29 random cases, two searches from different seeds, one twice as wide and neither with exchanges of atoms, gave main values within 0.05 eV in 25. For a vacancy and an interstitial in SiC they differed by 0.6 and 0.7 eV (19 and 66%). In 6 cases the energy at some charge differed by over 0.1 eV, so the other charges and the levels are less sure. On 67 bindings in 14 semiconductors, r²SCAN in VASP differed by 0.024 eV (2%) on average, and at most by 0.18 eV (43%), for Cu in InP. That leaves out five in which VASP ended in another spin state, and those in which it gave no value. In 58 tests of r²SCAN, PBEsol and RPBE on small cells, these settings gave forces within 0.5% of those at 600 eV with the default cores.", "charge": {"at_the_core": 0, "in_the_perfect_crystal": 0}, "binding_energy_eV": {"r²SCAN": 0.45, "HSE06": 0.47, "dielectric-dependent r²SCAN hybrid": 0.36}, "agreement": "All find attraction. They span 0.11 eV, or 26% of their mean size.", "second_code": {"about": "r²SCAN single points on the same structures and k-points, in VASP at 520 eV with its own PAW files and from the same starting moments, with the charge 0 on both sides.", "binding_eV": {"VASP": 0.41, "our DFT code": 0.45}}, "by_charge": {"+2": {"r²SCAN at the core": "leaves holes in a band", "r²SCAN in the perfect crystal": "9 Si at 2.39–2.85 Å, 0.0 μB, and metastable, as freeing carriers to a band gains 1.03 eV"}, "+1": {"r²SCAN at the core": "8 Si at 2.40–2.99 Å, 1.0 μB", "r²SCAN in the perfect crystal": "9 Si at 2.39–2.87 Å, 1.0 μB, and metastable, as freeing carriers to a band gains 0.83 eV"}, "0": {"r²SCAN at the core": "9 Si at 2.38–2.97 Å, 0.0 μB", "r²SCAN in the perfect crystal": "4 Si at 2.45 Å, 2.0 μB", "binding_eV": {"r²SCAN": 0.45, "HSE06": 0.47}}, "−1": {"r²SCAN at the core": "9 Si at 2.42–3.00 Å, 1.0 μB", "r²SCAN in the perfect crystal": "4 Si at 2.41–2.42 Å, 1.0 μB", "binding_eV": {"r²SCAN": 0.78, "HSE06": 0.85}}, "−2": {"r²SCAN at the core": "7 Si at 2.45–2.72 Å, 0.0 μB, but not stable while the clean core is neutral, so the core itself may hold these carriers", "r²SCAN in the perfect crystal": "4 Si at 2.38–2.39 Å, 0.0 μB, and metastable, as freeing carriers to a band gains 0.28 eV"}}, "charge_levels": {"about": "Transitions between the charges that count, in eV above the perfect crystal's valence edge, so with no shallow, hydrogen-like ones. HSE06 has only the charges that r²SCAN makes stable in or near its gap, at the core or in the crystal. The core's are given only within the window in which the clean core stays neutral, as judged by the clean array's bands and by opening a bond to trap two carriers.", "r²SCAN": {"crystal's_gap": 0.77, "in_the_perfect_crystal": "none found", "window": [0.14, 0.73], "at_the_core": {"+1/0": 0.25, "0/−1": 0.48}, "binding_eV_with_the_Fermi_level_at_the_window's_ends": [0.55, 0.7]}, "HSE06": {"crystal's_gap": 1.15, "in_the_perfect_crystal": {"0/−1": 1.12}, "window": [0.16, 1.11], "at_the_core": {"+1/0": 0.44, "0/−1": 0.75}, "binding_eV_with_the_Fermi_level_at_the_window's_ends": [0.75, 0.83]}}, "by_place": {"about": "r²SCAN's binding at each unlike place that it relaxed, with the charge 0 there and in the perfect crystal.", "columns": ["x from the core's middle (Å)", "y", "the clean site's volume (% over the crystal's)", "nearest atoms", "binding (eV)"], "rows": [[-0.7, 1.4, 1.1, "9 Si at 2.38–2.97 Å, with 0 μB, for 2 in the crystal", 0.45], [0.7, 1.2, 1.9, "6 Si at 2.38–2.92 Å, with 0 μB, for 2 in the crystal", 0.39], [-1.7, -0.2, 8.3, "4 Si at 2.45–2.50 Å", 0.18], [-9.5, -8.8, 0.1, "4 Si at 2.45 Å", 0.01, "between the dislocations"], [-0.4, -0.3, 1.1, "7 Si at 2.32–2.88 Å, with 0 μB, for 2 in the crystal", -0.02], [-1.2, 2.9, -5.0, "6 Si at 2.33–2.68 Å, with 0 μB, for 2 in the crystal", -0.25]]}, "structures_in_r²SCAN": {"about": "Of the main states. Atoms are given in Å from the guest, with z along the line, and at the core y normal to {111}. The crystal's nearest neighbours are 2.36 Å apart. A Löwdin charge depends on its basis, and suits only a comparison of the two places.", "clean_core": {"period_ang": 7.7, "in_7.70_ang_of_line": {"rings_of_3_4_5_or_7_atoms": {"5": 3}, "atoms_without_their_four_usual_neighbours": {}}, "shortest_and_longest_bonds_ang": {"Si–Si": [2.31, 2.46]}, "least_and_greatest_bond_angle_deg": [90, 126]}, "at_the_core": {"ang_from_the_core's_middle": 1.5, "side": "the extra half-plane's (compressed)", "clean_site's_Voronoi_volume_percent_over_the_crystal's": 1.1, "clean_site's_neighbours": {"Si": 4}, "electron's_potential_energy_at_the_clean_site_over_the_far_atoms'_eV": 0.02, "nearest_atoms": "9 Si at 2.38–2.97 Å", "ang_off_its_site": 1.17, "host_atoms_that_moved_over_0.3_bonds": 0, "Lowdin_charge_e": 0.23, "moment_added_to_the_cell_muB": 0.0, "guest's_Hirshfeld_moment_muB": -0.06, "atoms": ["Mo 0.00 0.00 0.00", "Si 0.86 1.60 1.55", "Si 0.89 -0.72 -2.14", "Si -0.36 2.45 -0.46", "Si -2.37 -0.88 -0.05", "Si -1.09 -1.49 1.83", "Si 2.24 -1.27 0.73", "Si -1.25 -1.61 -2.06", "Si -2.49 1.56 -0.24", "Si 0.78 1.62 -2.37", "Si 3.87 -0.78 -0.92", "Si 2.97 2.48 1.22", "Si -0.33 2.41 3.42"]}, "in_the_perfect_crystal": {"nearest_atoms": "4 Si at 2.45 Å", "ang_off_its_site": 0.0, "host_atoms_that_moved_over_0.3_bonds": 0, "Lowdin_charge_e": 0.42, "moment_added_to_the_cell_muB": 2.0, "guest's_Hirshfeld_moment_muB": 1.62, "relaxation_volume_from_the_cell's_pressure_ang3": 5.9, "atoms": ["Mo 0.00 0.00 0.00", "Si 1.16 -0.82 -2.00", "Si 1.16 -0.82 2.00", "Si 0.00 2.45 0.00", "Si -2.31 -0.82 0.00", "Si -0.01 0.00 3.87", "Si -0.01 0.00 -3.87", "Si -1.12 3.16 1.94", "Si 2.24 3.16 0.00", "Si -3.35 0.00 1.94", "Si -1.12 3.16 -1.94", "Si -3.35 0.00 -1.94", "Si 3.36 0.00 1.93", "Si -2.23 -3.17 0.00", "Si 1.12 -3.17 1.93", "Si 3.36 0.00 -1.93", "Si 1.12 -3.17 -1.93"]}}, "run_times": ["r²SCAN relaxation of the host alone in the dipole's cell, with a search for lower electronic states, in our DFT code (576 atoms): 293 s on 32 vCPUs (AMD EPYC).", "a search of a defect's sites and shapes, with the learned potential PET-MAD, 2 runs (576 atoms): 286 to 429 s each on 16 vCPUs (AMD EPYC).", "r²SCAN relaxation of the defect in the dipole's cell, with a search for lower electronic states, in our DFT code, 16 runs (576 atoms): 47 to 133 s each on one H100.", "relaxations with a learned potential, and not DFT, 10 runs (576 atoms): 3 to 17 s each on one shared H100.", "r²SCAN relaxation of the host after the guest has left, in the dipole's cell, with a search for lower electronic states, in our DFT code, 2 runs (576 atoms): 28 to 29 s each on one H100.", "HSE06 single point of the defect in the dipole's cell, with a search for lower electronic states, in our DFT code, 4 runs (576 atoms): 75 to 246 s each on one H100.", "HSE06 single point of the host alone in the dipole's cell, with a search for lower electronic states, in our DFT code (576 atoms): 46 s on one H100.", "r²SCAN relaxation of carriers that the clean core traps, in the dipole's cell, with a search for lower electronic states, in our DFT code, 2 runs (576 atoms): 335 to 360 s each on 32 vCPUs (AMD EPYC).", "dielectric-dependent r²SCAN hybrid single point of the defect in the dipole's cell, with a search for lower electronic states, in our DFT code (576 atoms): 264 s on one H100.", "dielectric-dependent r²SCAN hybrid single point of the host alone in the dipole's cell, with a search for lower electronic states, in our DFT code (576 atoms): 57 s on one H200.", "r²SCAN relaxation of the host alone in the perfect supercell, with a search for lower electronic states, in our DFT code (576 atoms): 321 s on 32 vCPUs (AMD EPYC).", "r²SCAN relaxation of the defect in the perfect supercell, with a search for lower electronic states, in our DFT code, 10 runs (576 atoms): 45 to 140 s each on one H100.", "HSE06 single point of the defect in the perfect supercell, with a search for lower electronic states, in our DFT code, 3 runs (576 atoms): 148 to 466 s each on one H100.", "HSE06 single point of the host alone in the perfect supercell, with a search for lower electronic states, in our DFT code (576 atoms): 47 s on one H100.", "dielectric-dependent r²SCAN hybrid single point of the defect in the perfect supercell, with a search for lower electronic states, in our DFT code (576 atoms): 80 s on one H100.", "dielectric-dependent r²SCAN hybrid single point of the host alone in the perfect supercell, with a search for lower electronic states, in our DFT code (576 atoms): 56 s on one H200."]}